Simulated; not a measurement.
{"formula": "RbTlCdCl6", "space_group": "P312", "property": "relaxed structure and formation energy", "method": {"name": "r²SCAN+rVV10", "program": "our DFT code"}, "notes": ["A learned potential took the relaxation's first steps, and DFT finished it. No distortion of lower symmetry was looked for, except any that an order of spins or orbitals brings, so the crystal may be unstable against one.", "The values with spin–orbit coupling rest on a further run, with no atom moved. All the others leave it out. In our tests on six compounds, our DFT code and VASP differed by 0.01 eV per atom on average in the coupling's effect on the formation energy.", "The hull is built from a list of measured and predicted phases of these elements, in the same method. Most of those were relaxed by a learned potential and then loosely by DFT, which in a few left the potential's cell as it was.", "Without spin–orbit coupling, which lowers free atoms of Tl, Pb, Bi and Po, the cohesive energy is too high.", "The formation energy is relative to bcc Rb, hcp Tl, hcp Cd and Cl₂ molecules.", "Our list of phases has no other structure of this formula, so none was compared.", "The gap of a halide in r²SCAN+rVV10 is typically 25 to 35% too narrow, by our tests."], "structure": {"cell": {"a": 6.77, "c": 7.071}, "sites": [["Rb", "1a", 0, 0, 0], ["Tl", "1d", "1/3", "2/3", 0.5], ["Cd", "1f", "2/3", "1/3", 0.5], ["Cl", "6l", 0.0026, 0.3736, 0.2864]], "relaxed_in": "r²SCAN+rVV10", "before_relaxation": {"source": "a calculated one from the Alexandria database", "space_group": "P312", "cell": {"a": 6.902, "c": 7.291}, "sites": [["Rb", "1a", 0, 0, 0], ["Tl", "1d", "1/3", "2/3", 0.5], ["Cd", "1f", "2/3", "1/3", 0.5], ["Cl", "6l", 0.0027, 0.3773, 0.2901]]}}, "values": {"formation_energy_eV_per_atom": -1.424, "energy_above_hull_meV_per_atom": 16, "cohesive_energy_eV_per_atom": 2.8, "band_gap_eV": 2.84, "gap_is_direct": false, "least_direct_gap_eV": 2.87, "density_g_per_cm3": 3.64, "volume_Å3_per_atom": 31.18, "magnetic_order": "none", "formation_energy_with_spin_orbit_eV_per_atom": -1.413, "band_gap_with_spin_orbit_eV": 2.83, "least_direct_gap_with_spin_orbit_eV": 2.86, "dimensions_of_bonding": 3, "is_polar": false, "nearest_neighbours_Å": {"Tl–Cl": 2.61, "Cd–Cl": 2.63, "Rb–Cl": 3.23}, "neighbours": {"Rb": "6 Cl at 3.23 Å [RbCl₆ octahedron, angles 85 to 95°]", "Tl": "6 Cl at 2.61 Å [TlCl₆ octahedron, angles 84 to 97°]", "Cd": "6 Cl at 2.63 Å [CdCl₆ octahedron, angles 83 to 97°]", "Cl": "1 Tl at 2.61 Å, 1 Cd at 2.63 Å (Tl–Cl–Cd 97°) and 1 Rb at 3.23 Å"}, "shortest_distances_of_other_pairs_Å": {"Tl–Cd": 3.91}, "lowest_mixture_of_other_formulas": [{"formula": "Rb3Tl2Cl9", "space_group": "R-3c", "share_of_atoms": 0.518, "formation_energy_eV_per_atom": -1.59, "structure_is_by_analogy": true}, {"formula": "CdCl2", "space_group": "R-3m", "share_of_atoms": 0.333, "formation_energy_eV_per_atom": -1.429, "structure_is_from": "the Materials Project"}, {"formula": "TlCl3", "space_group": "C2/m", "share_of_atoms": 0.148, "formation_energy_eV_per_atom": -0.939, "structure_is_from": "the Materials Project"}], "energy_above_that_mixture_meV_per_atom": 16}, "notes_on_the_results": {"notes": ["Through its 6 Cl, Tl shares edges with 3 Cd. Through its 6 Cl, Cd shares edges with 3 Tl. That count leaves out Rb.", "No moments survive from a start with parallel spins.", "The band gap is indirect, from a point near k = (0, 0, 0.33) to Γ. At their nearest, the two edges' k-points lie 0.30 Å⁻¹ apart. The least direct gap lies at Γ. Here k is in the reciprocal axes of the conventional cell."], "on_the_method": {"known_error": "On compounds with a large volume per atom in our tests, it missed measured formation enthalpies by 0.06 eV per atom and volumes by 1.7% on average. Its competing phases and elements may have used any of our builds. Put on one zero, their energies agreed within 0.13 meV per atom in nine of ten, but about one magnetic run in fifty ended in another state."}}, "run_times": {"relaxation_and_ground_state": ["The learned potential PET-MAD, first guess at the structure, which DFT may not use (9 atoms): 12 s on 4 vCPUs (Intel Xeon).", "Our DFT code, r²SCAN+rVV10 single point, 3 runs (9 atoms): from 10 s (3×3×3 k-mesh) to 26 s (150 k-points) on 4 vCPUs (Intel Xeon), summing to 53 s.", "Our DFT code, r²SCAN+rVV10 relaxation (9 atoms, 48 k-points, 7 steps): 26 s on 4 vCPUs (Intel Xeon).", "Our DFT code, r²SCAN+rVV10 single point with band energies, 2 runs (9 atoms, 4×4×4 k-mesh): 22 s (bands at 35 k-points) and 25 s (bands at 21 k-points) on 4 vCPUs (Intel Xeon).", "Our DFT code, r²SCAN+rVV10+SOC single point with band energies (9 atoms, 3×3×3 k-mesh, bands at 10 k-points): 11 s on 16 vCPUs (Intel Xeon).", "Together these used 12 vCPU-minutes."]}}